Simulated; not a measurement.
{"material": "SnS₂ on ZrSSe", "family": "stacked monolayers of unlike semiconductors", "design": {"first": "ZrSSe", "second": "SnS2"}, "what": "The band offsets of one monolayer on another. The barrier for an electron is the second sheet's conduction edge less the first's, and for a hole the first's valence edge less the second's. Where a sheet's two faces are of different elements, the one named last faces the other sheet. A polar sheet's free structure may be given either way up. No sheet's stability was tested. Structures are Cartesian, in Å.", "method": "Each free sheet is relaxed in r²SCAN+rVV10 within its structure type, after a rough relaxation in PBEsol. Its band edges against the vacuum are HSE06's, with r²SCAN's shift by spin–orbit coupling. A slightly strained common cell, relaxed in r²SCAN+rVV10, adds the dipole that joining makes. It stands for a twisted or incommensurate stack, on which the spacing and binding depend. The sheets' mixing of states and screening of each other are left out, as are excitons, and an alloy is one ordered cell. All is in VASP, without spin polarisation.", "check_against_measurements": {"summary": "No barrier for electrons was scored against a measurement in this family. Five between dichalcogenides of Mo, W or Pt were missed by 0.07 eV on average (Baranowski 2017, Li 2021, Catanzaro 2023, Zhao 2024, Zhang 2025). The one that was found for another sheet, from MoS₂ into BN, is converted from two measurements for holes that disagree (Xing 2020, Huberich 2026), and the calculation is 1.3 eV under their mean. The barrier for holes failed its check, mostly through doubtful measurements that it missed by up to 2.8 eV, as from WSe₂ into SnS₂ (Zribi 2019). It was 0.4 to 0.5 eV too small into BN from three dichalcogenides (Ulstrup 2019, Sushko 2020, Magorrian 2022), and 0.4 too large from MoSe₂ into PbI₂ (Xiao 2020). From WS₂ into GaS it is 0.97 eV, against 0.58 for stoichiometric GaS and 0.92 for a sulphur-poor film (Lu 2021). The least change below is a guess from those misses. No binding energy was checked.", "properties": {"barrier for electrons": {"bar": "unchecked", "least_change_taken_as_resolved": "0.6 eV"}}, "failed": {"barrier for holes": "an error in a change of 1.12 eV, against a bar of 0.35 and 1.07 for predicting no change, mostly through three doubtful measurements among nine"}}, "caution": "Some of these results are doubtful; see the notes after them.", "first": {"name": "ZrSSe", "formula": "ZrSeS", "structure_type": "octahedra, like CdI₂", "edges_against_the_facing_vacuum_eV": {"r2SCAN": {"valence": -6.253, "conduction": -5.174}, "HSE06": {"valence": -6.505, "conduction": -5.016}, "HSE06_with_spin_orbit_shift": {"valence": -6.389, "conduction": -5.012}}, "edges_in_this_cell's_zone": ["Γ", "M"], "gap_eV": 1.376, "least_direct_gap_eV": 1.981, "vacuum_rise_from_far_to_facing_side_eV": 0.084, "before_relaxing": {"symbols": ["S", "Zr", "Se"], "cell": [[3.6751, 0.0, 0.0], [-1.83755, 3.18273, 0.0], [0.0, 0.0, 17.151943]], "positions": [[-0.0, 2.12182, 7.0], [0.0, 0.0, 8.450097], [1.83755, 1.06091, 10.151943]]}, "relaxed": {"symbols": ["S", "Zr", "Se"], "cell": [[3.73564, 0.0, 0.0], [-1.86782, 3.235159, 0.0], [0.0, 0.0, 17.006284]], "positions": [[-0.0, 2.156773, 7.0], [-0.0, 0.0, 8.38677], [1.86782, 1.078386, 10.006284]]}}, "second": {"name": "SnS2", "formula": "SnS2", "structure_type": "octahedra, like CdI₂", "edges_against_the_facing_vacuum_eV": {"r2SCAN": {"valence": -7.094, "conduction": -5.125}, "HSE06": {"valence": -7.396, "conduction": -4.936}, "HSE06_with_spin_orbit_shift": {"valence": -7.391, "conduction": -4.934}}, "edges_in_this_cell's_zone": ["0.28 Å⁻¹ from Γ", "M"], "gap_eV": 2.457, "least_direct_gap_eV": 2.74, "vacuum_rise_from_far_to_facing_side_eV": 0.0, "before_relaxing": {"symbols": ["S", "Sn", "S"], "cell": [[3.4892, 0.0, 0.0], [-1.7446, 3.021736, 0.0], [0.0, 0.0, 16.753491]], "positions": [[-0.0, 2.014491, 7.0], [0.0, 0.0, 8.376745], [1.7446, 1.007245, 9.753491]]}, "relaxed": {"symbols": ["S", "Sn", "S"], "cell": [[3.656027, 0.0, 0.0], [-1.828014, 3.166213, 0.0], [0.0, 0.0, 16.933342]], "positions": [[-0.0, 2.110808, 7.0], [-0.0, 0.0, 8.466671], [1.828014, 1.055404, 9.933342]]}}, "alignment": "type I, with both carriers lowest in ZrSSe", "barriers_from_first_into_second_eV": {"electron": 0.024, "hole": 1.057}, "stack": {"principal_strains": [[-0.0106, -0.0106], [0.0109, 0.0109]], "spacing_A": 3.404, "rigid_binding_meV_per_A2": 13.05, "rise_of_second_sheet_by_the_dipole_eV": -0.055, "before_relaxing": {"symbols": ["S", "Zr", "Se", "S", "Zr", "Se", "S", "Zr", "Se", "S", "Zr", "Se", "S", "Zr", "Se", "S", "Zr", "Se", "S", "Zr", "Se", "S", "Sn", "S", "S", "Sn", "S", "S", "Sn", "S", "S", "Sn", "S", "S", "Sn", "S", "S", "Sn", "S", "S", "Sn", "S"], "cell": [[9.778823, 0.0, 0.0], [-4.889411, 8.46871, 0.0], [0.0, 0.0, 23.278626]], "positions": [[4.190924, 0.806544, 7.0], [6.286387, 1.209816, 8.38677], [4.889412, 2.822904, 10.006284], [3.492437, 4.435991, 7.0], [5.5879, 4.839263, 8.38677], [4.190925, 6.452351, 10.006284], [0.698487, 2.01636, 7.0], [2.79395, 2.419632, 8.38677], [1.396975, 4.032719, 10.006284], [2.79395, 8.065438, 7.0], [0.0, 0.0, 8.38677], [8.381849, 1.613088, 10.006284], [0.0, 5.645807, 7.0], [2.095463, 6.049079, 8.38677], [0.698488, 7.662167, 10.006284], [6.984874, 3.226175, 7.0], [-0.698487, 3.629447, 8.38677], [-2.095461, 5.242535, 10.006284], [-3.492437, 6.855623, 7.0], [-1.396974, 7.258895, 8.38677], [2.095463, 0.403272, 10.006284], [5.897899, 0.976545, 16.278626], [7.294874, 2.589632, 14.811955], [5.199412, 2.992904, 13.345284], [3.10395, 3.396176, 16.278626], [4.500925, 5.009263, 14.811955], [2.405462, 5.412536, 13.345284], [-2.483949, 8.235439, 16.278626], [3.802437, 1.379816, 14.811955], [1.706975, 1.783088, 13.345284], [0.310001, 5.815808, 16.278626], [1.706975, 7.428895, 14.811955], [-0.388487, 7.832167, 13.345284], [-0.388487, 2.18636, 16.278626], [1.008488, 3.799447, 14.811955], [-1.086975, 4.20272, 13.345284], [3.802438, 7.025623, 16.278626], [0.31, 0.17, 14.811955], [7.993361, 0.573273, 13.345284], [6.596387, 4.605992, 16.278626], [-1.785462, 6.219079, 14.811955], [5.897899, 6.622351, 13.345284]]}, "relaxed": {"symbols": ["S", "Zr", "Se", "S", "Zr", "Se", "S", "Zr", "Se", "S", "Zr", "Se", "S", "Zr", "Se", "S", "Zr", "Se", "S", "Zr", "Se", "S", "Sn", "S", "S", "Sn", "S", "S", "Sn", "S", "S", "Sn", "S", "S", "Sn", "S", "S", "Sn", "S", "S", "Sn", "S"], "cell": [[9.778823, 0.0, 0.0], [-4.889411, 8.46871, 0.0], [0.0, 0.0, 23.356184]], "positions": [[4.190004, 0.805335, 7.000002], [6.286471, 1.210563, 8.408188], [4.8866, 2.821575, 10.030382], [3.491725, 4.437295, 7.000105], [5.58737, 4.839113, 8.408059], [4.189305, 6.453384, 10.048193], [0.699645, 2.016406, 7.000096], [2.793897, 2.418992, 8.407243], [1.395279, 4.031393, 10.04839], [2.79466, 8.065855, 7.000228], [-2.1e-05, -0.000241, 8.405093], [8.384437, 1.617448, 10.041278], [-2e-06, 5.645502, 7.002619], [2.095965, 6.048228, 8.406702], [0.703436, 7.660835, 10.04128], [6.985654, 3.226538, 7.000053], [-0.698935, 3.630253, 8.406584], [-2.097313, 5.24503, 10.046], [-3.493046, 6.855034, 7.0], [-1.396476, 7.25941, 8.407718], [2.09613, 0.399355, 10.045995], [5.897775, 0.976381, 16.355486], [7.296061, 2.589975, 14.903716], [5.203603, 2.994214, 13.458297], [3.103847, 3.396729, 16.354068], [4.500957, 5.011625, 14.902321], [2.40616, 5.41436, 13.445083], [-2.485292, 8.236458, 16.355434], [3.801252, 1.37905, 14.903853], [1.704154, 1.78822, 13.445069], [0.309452, 5.816566, 16.352944], [1.708224, 7.428539, 14.901676], [-0.394696, 7.834005, 13.44949], [-0.389274, 2.184125, 16.353706], [1.008445, 3.798942, 14.899877], [-1.083942, 4.199394, 13.444975], [3.804092, 7.024685, 16.356184], [0.309965, 0.168786, 14.901217], [7.990601, 0.56532, 13.448108], [6.597726, 4.607474, 16.354185], [-1.786582, 6.21912, 14.900826], [5.900935, 6.622949, 13.441466]]}}, "notes_on_the_results": {"warnings": ["One barrier is too near zero for this method to settle the type of alignment."]}, "run_times": ["r²SCAN+rVV10 relaxation of a free sheet in VASP, on 9×9 k-points, 2 runs (3 atoms): 256 to 398 s each on 16 vCPUs (AMD EPYC).", "r²SCAN and HSE06 bands of a free sheet in VASP, on 12×12 k-points (3 atoms): 125 s on 16 vCPUs (Intel Xeon).", "r²SCAN bands of a free sheet with spin–orbit coupling in VASP, on 24×24 k-points (3 atoms): 272 s on 16 vCPUs (AMD EPYC).", "r²SCAN and HSE06 bands of a free sheet in VASP, on 18×18 k-points (3 atoms): 174 s on 16 vCPUs (Intel Xeon).", "r²SCAN bands of a free sheet with spin–orbit coupling in VASP, on 36×36 k-points (3 atoms): 240 s on 16 vCPUs (Intel Xeon).", "r²SCAN+rVV10 search for the stack's spacing in VASP, on 3×3 k-points (42 atoms): 1,334 s on 16 vCPUs (AMD EPYC).", "r²SCAN+rVV10 relaxation of the stack in VASP, on 3×3 k-points (42 atoms): 3,562 s on 16 vCPUs (AMD EPYC).", "r²SCAN+rVV10 energy and dipole of the stack in VASP, on 3×3 k-points (42 atoms): 707 s on 16 vCPUs (AMD EPYC).", "r²SCAN+rVV10 energy and dipole of the stack's lower sheet in VASP, on 3×3 k-points (21 atoms): 547 s on 16 vCPUs (AMD EPYC).", "r²SCAN+rVV10 energy and dipole of the stack's upper sheet in VASP, on 3×3 k-points (21 atoms): 376 s on 16 vCPUs (Intel Xeon)."]}